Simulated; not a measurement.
{"formula": "Na2Bi(AsO4)(CO3)", "space_group": "P2_1/m", "property": "orbital make-up of the electronic states", "method": {"name": "r²SCAN, with Löwdin's projections of the states", "program": "our DFT code", "known_error": "In our tests on 61 crystals, our DFT code and VASP agreed within 0.05 eV on a centre and 1 point on a share nine times in ten, but another choice of orbitals often changes a share by 10 to 60% of itself, and typically moves a centre by 0.1 eV, or by 0.3 for an early metal's d and 0.7 for a metal's p."}, "notes": ["Our DFT code projects the states on free atoms' orbitals, made orthogonal by Löwdin's method, and our own script averages over energy, so counts and shares are approximate.", "A shell's centre is the mean energy of the middle 80% of its filled states, over all its element's atoms, and its marks are the means around their 10% and 90% points. Its count includes its share of the bonds, so a formally empty shell has one too.", "What a shell has below the lowest energy that is counted, as in the 2s bands of N, O and F, is left out, so its count can be short.", "Energies are from the valence-band top, and states are counted down to −12 eV, or −17 for Bi 6s and As 4s. A shell may have gaps between its marks, so its centre is a mean and needn't be a level. Weight in a distant band can pull a mark far out, and the centre too.", "The shares of the highest filled and the lowest empty state are means over any states that are degenerate with them. Those within 0.3 eV can differ, since a flatter band nearby can outweigh that state.", "The rest of the states lies in shells that aren't named, such as most elements' outer s, or in no orbital, as between the atoms. Most metals' empty p shells aren't projected on, so their neighbours' counts and shares take in part of that weight.", "These states are calculated without spin–orbit coupling, which would split Bi 6p.", "The remaining notes are on the crystal's structure and ground state.", "With spin–orbit coupling a gap in r²SCAN is usually too narrow, so it needn't be nearer the real one than the gap without."], "values": {"filled_shells": {"Bi 6s": {"electrons_per_atom": 1.8, "centre_eV": -8.17, "lower_mark_eV": -10.2, "upper_mark_eV": -0.7}, "Bi 6p": {"electrons_per_atom": 1.3, "centre_eV": -3.74, "lower_mark_eV": -6.8, "upper_mark_eV": -1.5}, "C 2p": {"electrons_per_atom": 1.4, "centre_eV": -5.79, "lower_mark_eV": -6.3, "upper_mark_eV": -5.0}, "As 4s": {"electrons_per_atom": 0.5, "centre_eV": -8.25, "lower_mark_eV": -9.8, "upper_mark_eV": -7.3}, "As 4p": {"electrons_per_atom": 1.2, "centre_eV": -4.69, "lower_mark_eV": -5.6, "upper_mark_eV": -3.2}, "O 2p": {"electrons_per_atom": 4.9, "centre_eV": -2.7, "lower_mark_eV": -6.6, "upper_mark_eV": -0.7}}, "shares_within_0.3_eV_of_the_valence_band_top_percent": {"O 2p": 90, "Bi 6s": 7, "Bi 6p": 1, "the rest": 2}, "shares_within_0.3_eV_of_the_conduction_band_bottom_percent": {"Bi 6p": 57, "O 2p": 18, "As 4s": 5, "As 4p": 1, "C 2p": 1, "Bi 6s": 1, "the rest": 17}, "shares_of_the_highest_filled_state_percent": {"O 2p": 81, "Bi 6s": 15, "Bi 6p": 2, "the rest": 2}, "shares_of_the_lowest_empty_state_percent": {"Bi 6p": 64, "O 2p": 14, "As 4p": 4, "the rest": 17}}, "structure": {"cell": {"a": 5.38, "b": 7.096, "c": 9.473, "beta": 90.98}, "sites": [["Na", "4f", 0.2529, 0.0093, 0.2051], ["Bi", "2e", 0.1971, 0.25, 0.6202], ["C", "2e", 0.2478, 0.25, 0.9088], ["As", "2e", 0.7282, 0.25, 0.3934], ["O", "2e", 0.0342, 0.25, 0.8383], ["O", "2e", 0.2591, 0.25, 0.0398], ["O", "2e", 0.4236, 0.25, 0.3578], ["O", "2e", 0.4443, 0.25, 0.829], ["O", "2e", 0.7733, 0.25, 0.574], ["O", "4f", 0.1237, 0.5601, 0.6723]], "relaxed_in": "r²SCAN", "starting_structure": "a calculated one from the Materials Project"}, "ground_state": {"method": "r²SCAN", "program": "our DFT code", "energy_above_hull_meV_per_atom": 15, "magnetic_order": "none"}, "notes_on_the_results": {"notes": ["The remaining notes are on the crystal's structure and ground state.", "Without spin–orbit coupling, a wide gap in r²SCAN of an oxide of Bi is typically within about 10% of the measured edge of absorption."]}, "run_times": {"this_property": ["Our DFT code, r²SCAN single point with density of states (24 atoms, 60 k-points, 528-point k-mesh for the density of states): 53 s on 16 vCPUs (Intel Xeon)."]}}